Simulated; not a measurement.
{"material": "Hf₅Ga₃ on CdS(10-10)", "family": "metallic compounds on III–V and II–VI semiconductors", "design": {"semiconductor": "CdS", "face": "(10-10)", "contact": "Hf5Ga3"}, "name": "Hf₅Ga₃ on CdS(10-10)", "semiconductor": "CdS", "semiconductor_face": "(10-10)", "contact": "Hf5Ga3", "contact_structure": "relaxed from COD 1523286", "contact_space_group": "P6_3/mcm", "spin": "none, so any magnetic order is left out", "terminating_element": null, "segregated_element": null, "method": "Periodic cells of alternating semiconductor and contact, each with two interfaces and its own orientation of the contact, which takes the strain. The learned potential PET-MAD chose each cell's endings and arrangement. Our DFT code then relaxed all but the semiconductor's middle in r²SCAN (PAW, 480 eV). A barrier joins r²SCAN's Fermi level to the bulk's HSE06 band edges through the electrostatic potential in that middle, with spin–orbit coupling in the valence edge. It and the interface energy are means of the cell's two interfaces. The interface energy is against the bulk semiconductor and the strained contact, whose strain energy is the learned potential's, at the chemical potentials given, which are in the middle of any range that is left free, and against the pure element for any added atoms. That with no reservoir has each cell at the potentials that favour it least, of those that the two crystals allow. A relaxation has settled once its forces are under 0.12 eV/Å and the next step promises under 0.03 eV, or once they are under 0.35 eV/Å and two steps have gained under 0.03 eV.", "check_against_measurements": {"summary": "This method failed its comparison with measurements on such contacts. Against 47 published barriers of cleanly laid contacts on III–V crystals, nearly all pure metals and two on an antimony-covered face, it was 0.30 eV off (root mean square), and 0.19 eV too low on average. The difference between two contacts on one crystal was 0.22 eV off, which is worse than the 0.17 eV of predicting none, though the difference between two semiconductors under one metal did beat that. These compounds, the ordered alloys and interface energies are unchecked. So these values are this method's, and aren't known to be a real contact's.", "properties": {}}, "notes": ["every interface is clean and at 0 K; the search lets the outer 3 to 4 Å of each crystal mix, which for a reactive metal can take up most or all of the contact, as that may be only 11 Å thick", "the search is short and can miss the lowest arrangement, and the barriers have no image lowering or band bending", "the k-mesh is shifted to leave out the zone's centre, so states at a band's very edge aren't sampled; a negative barrier means that the Fermi level lies in the band, and its size is rough", "VASP supplied the band edges' small steps from the k-mesh to the true extrema, and the spin–orbit shift", "the comparison with measurements above has no II–VI crystal; in a separate one, electron barriers on ZnS, ZnTe and CdTe were nearly 0.4 eV too low"], "caution": "Some of these results are doubtful; see the notes after them.", "electron_barrier_eV": -0.16, "hole_barrier_eV": 2.33, "hse06_band_gap_eV": 2.16, "interface_energy_J_per_m2": -0.68, "interface_energy_with_no_reservoir_J_per_m2": 0.13, "values_are": "means over the cells", "cells_without_a_result": 0, "barrier_standard_error_eV": 0.14, "barrier_standard_error_is": "from the 0.14 eV by which such a contact's cells usually scatter", "chemical_potentials_against_the_elements_eV": {"Cd": -0.81, "S": -0.81, "Hf": -0.41, "Ga": -0.68}, "cells": [{"contact_face": "(0001)", "contact_strains_percent": [4.8, -1.7], "area_angstrom2": 56.5, "formula": "Cd30Ga15Hf27S36", "electron_barrier_eV": -0.16, "hole_barrier_eV": 2.33, "interface_energy_J_per_m2": -0.68, "k_mesh": [4, 4, 1], "largest_force_eV_per_angstrom": 0.054, "relaxation_settled": true, "thickest_mixed_layer_angstrom": 0.4, "contact_atoms": 42, "contact_atoms_over_3.6_angstrom_from_the_semiconductors": 26, "structure_from_the_learned_potential": {"lattice_angstrom": [[4.17, 6.778, 0.0], [-4.17, 6.778, 0.0], [-1.886, -3.295, 42.935]], "species": ["Hf", "Hf", "Ga", "Hf", "Ga", "Hf", "Ga", "Hf", "Hf", "Hf", "S", "S", "S", "S", "Cd", "Cd", "S", "S", "Cd", "S", "Cd", "Cd", "S", "S", "S", "Cd", "Cd", "Cd", "S", "Cd", "S", "Cd", "S", "Cd", "S", "Cd", "S", "Cd", "S", "Cd", "S", "Cd", "S", "Cd", "S", "Cd", "S", "Cd", "S", "Cd", "S", "Cd", "S", "Cd", "S", "Cd", "S", "Cd", "S", "Cd", "S", "Cd", "S", "Cd", "S", "Cd", "S", "Cd", "S", "S", "Cd", "Cd", "S", "S", "S", "Hf", "Hf", "S", "Hf", "Ga", "Hf", "Ga", "Ga", "Hf", "Hf", "Hf", "Ga", "Ga", "Ga", "Hf", "Hf", "Hf", "Hf", "Hf", "Ga", "Ga", "Ga", "Hf", "Hf", "Hf", "Hf", "Hf", "Ga", "Ga", "Ga", "Hf", "Hf", "Hf"], "cartesian_positions_angstrom": [[-0.318, 9.487, -17.177], [-0.142, 4.883, -17.172], [2.183, 9.957, -16.256], [0.69, 12.378, -15.998], [-1.18, 7.158, -15.994], [0.63, 1.992, -15.924], [2.272, 4.539, -15.834], [1.678, 7.236, -15.797], [-0.335, 4.596, -14.114], [0.001, 9.587, -14.096], [2.698, 8.89, -14.015], [1.619, 2.656, -13.674], [-2.848, 5.07, -13.633], [0.1, 7.048, -13.61], [2.99, 6.034, -13.36], [0.371, 1.619, -11.575], [-0.112, 4.155, -11.463], [0.018, 9.914, -11.424], [0.254, 7.393, -10.976], [2.67, 6.715, -10.829], [-2.379, 4.593, -10.423], [2.181, 4.176, -10.343], [-2.091, 7.132, -10.174], [2.08, 4.096, -7.833], [-2.12, 4.176, -7.866], [-2.072, 6.726, -7.651], [2.163, 6.583, -7.606], [-0.076, 3.424, -6.607], [-0.0, 0.865, -6.623], [0.045, 10.148, -6.587], [0.071, 7.591, -6.657], [0.0, 0.003, -4.214], [0.0, 11.004, -4.214], [0.0, 6.781, -4.214], [0.0, 4.226, -4.214], [2.085, 3.392, -3.01], [-2.085, 7.615, -3.01], [-2.085, 3.392, -3.01], [2.085, 7.615, -3.01], [-2.085, 6.781, -0.602], [-2.085, 4.226, -0.602], [2.085, 6.781, -0.602], [2.085, 4.226, -0.602], [0.0, 10.169, 0.602], [0.0, 7.615, 0.602], [0.0, 3.392, 0.602], [0.0, 0.837, 0.602], [0.0, 6.781, 3.01], [0.0, 4.226, 3.01], [0.0, 0.003, 3.01], [0.0, 11.004, 3.01], [-2.085, 3.392, 4.214], [2.085, 7.615, 4.214], [2.085, 3.392, 4.214], [-2.085, 7.615, 4.214], [2.121, 6.799, 6.594], [2.105, 4.245, 6.606], [-2.156, 6.734, 6.58], [-2.035, 4.184, 6.675], [-0.009, 10.142, 7.755], [-0.029, 7.588, 7.72], [0.092, 3.374, 7.844], [-0.007, 0.82, 7.883], [-0.062, 6.802, 10.058], [-0.106, 10.91, 10.202], [3.947, 6.689, 10.266], [0.377, 4.215, 10.328], [-1.964, 3.56, 10.9], [1.95, 7.822, 11.349], [-2.189, 7.113, 11.436], [-1.78, 9.685, 11.69], [0.706, 5.657, 12.889], [-1.622, 3.89, 13.546], [3.792, 6.422, 13.642], [-0.444, 8.433, 13.661], [-2.053, 6.365, 14.037], [2.047, 8.248, 14.07], [1.808, 3.85, 14.422], [-0.238, 3.841, 15.847], [0.392, 6.528, 15.889], [3.066, 5.508, 15.912], [0.382, 1.197, 15.947], [1.1, 10.654, 15.989], [-1.155, 9.038, 15.982], [-2.101, 6.187, 17.134], [2.048, 8.327, 17.142], [-1.219, 3.868, 18.61], [-0.451, 7.952, 18.662], [3.724, 6.56, 18.634], [1.074, 2.272, 18.663], [1.076, 5.462, 18.61], [-0.04, 10.645, 18.706], [2.049, 8.372, 20.041], [-2.131, 6.133, 20.041], [0.384, 6.536, 21.437], [0.38, 1.182, 21.463], [1.104, 10.641, 21.462], [-0.064, 3.86, 21.459], [3.013, 5.476, 21.448], [-1.15, 9.016, 21.476], [2.037, 8.36, 22.872], [-2.115, 6.143, 22.872], [-1.22, 3.883, 24.297], [-0.45, 7.958, 24.277], [3.706, 6.55, 24.246], [1.062, 2.26, 24.281], [1.086, 5.439, 24.262], [-0.021, 10.65, 24.215]]}, "structure_relaxed_in_r2scan": {"lattice_angstrom": [[4.17, 6.778, 0.0], [-4.17, 6.778, 0.0], [-1.93, -3.286, 42.941]], "species": ["Hf", "Hf", "Ga", "Hf", "Ga", "Hf", "Ga", "Hf", "Hf", "Hf", "S", "S", "S", "S", "Cd", "Cd", "S", "S", "Cd", "S", "Cd", "Cd", "S", "S", "S", "Cd", "Cd", "Cd", "S", "Cd", "S", "Cd", "S", "Cd", "S", "Cd", "S", "Cd", "S", "Cd", "S", "Cd", "S", "Cd", "S", "Cd", "S", "Cd", "S", "Cd", "S", "Cd", "S", "Cd", "S", "Cd", "S", "Cd", "S", "Cd", "S", "Cd", "S", "Cd", "S", "Cd", "S", "Cd", "S", "S", "Cd", "Cd", "S", "S", "S", "Hf", "Hf", "S", "Hf", "Ga", "Hf", "Ga", "Ga", "Hf", "Hf", "Hf", "Ga", "Ga", "Ga", "Hf", "Hf", "Hf", "Hf", "Hf", "Ga", "Ga", "Ga", "Hf", "Hf", "Hf", "Hf", "Hf", "Ga", "Ga", "Ga", "Hf", "Hf", "Hf"], "cartesian_positions_angstrom": [[-0.282, 9.458, -17.162], [-0.1, 4.863, -17.154], [2.222, 9.921, -16.254], [0.732, 12.303, -16.036], [-1.154, 7.137, -15.933], [0.66, 1.963, -15.971], [2.272, 4.451, -15.865], [1.706, 7.194, -15.834], [-0.301, 4.555, -14.126], [0.006, 9.594, -14.128], [2.7, 8.87, -14.012], [1.62, 2.578, -13.677], [-2.8, 5.044, -13.641], [0.061, 7.034, -13.603], [3.097, 6.042, -13.477], [0.273, 1.624, -11.569], [-0.121, 4.169, -11.462], [-0.035, 9.98, -11.416], [0.131, 7.451, -11.009], [2.521, 6.896, -10.502], [-2.374, 4.555, -10.39], [2.151, 4.274, -10.349], [-2.191, 7.113, -10.17], [2.083, 4.196, -7.808], [-2.122, 4.22, -7.82], [-2.068, 6.785, -7.647], [2.203, 6.758, -7.858], [-0.036, 3.443, -6.641], [0.003, 0.892, -6.581], [0.006, 10.149, -6.617], [0.101, 7.599, -6.649], [0.0, 0.003, -4.214], [0.0, 11.004, -4.214], [0.0, 6.781, -4.214], [0.0, 4.226, -4.214], [2.085, 3.392, -3.01], [-2.085, 7.615, -3.01], [-2.085, 3.392, -3.01], [2.085, 7.615, -3.01], [-2.085, 6.781, -0.602], [-2.085, 4.226, -0.602], [2.085, 6.781, -0.602], [2.085, 4.226, -0.602], [0.0, 10.169, 0.602], [0.0, 7.615, 0.602], [0.0, 3.392, 0.602], [0.0, 0.837, 0.602], [0.0, 6.781, 3.01], [0.0, 4.226, 3.01], [0.0, 0.003, 3.01], [0.0, 11.004, 3.01], [-2.085, 3.392, 4.214], [2.085, 7.615, 4.214], [2.085, 3.392, 4.214], [-2.085, 7.615, 4.214], [2.101, 6.788, 6.604], [2.098, 4.24, 6.59], [-2.159, 6.722, 6.594], [-2.045, 4.177, 6.666], [-0.018, 10.138, 7.779], [-0.041, 7.593, 7.707], [0.085, 3.357, 7.852], [-0.021, 0.809, 7.861], [-0.075, 6.806, 10.079], [-0.137, 10.92, 10.194], [3.903, 6.694, 10.279], [0.349, 4.218, 10.283], [-1.992, 3.597, 10.95], [1.916, 7.852, 11.316], [-2.222, 7.121, 11.399], [-1.849, 9.692, 11.671], [0.694, 5.689, 12.972], [-1.574, 3.883, 13.546], [3.756, 6.436, 13.645], [-0.515, 8.469, 13.648], [-2.092, 6.377, 14.065], [1.972, 8.27, 14.096], [1.826, 3.901, 14.489], [-0.19, 3.837, 15.913], [0.361, 6.578, 15.95], [3.099, 5.533, 15.977], [0.362, 1.176, 16.012], [1.13, 10.661, 15.977], [-1.128, 9.028, 16.016], [-2.107, 6.171, 17.143], [2.041, 8.344, 17.149], [-1.182, 3.868, 18.636], [-0.434, 7.96, 18.642], [3.744, 6.561, 18.639], [1.086, 2.261, 18.712], [1.099, 5.486, 18.675], [0.028, 10.659, 18.731], [2.067, 8.361, 20.063], [-2.105, 6.146, 20.065], [0.41, 6.523, 21.465], [0.406, 1.2, 21.475], [1.102, 10.64, 21.47], [-0.061, 3.862, 21.472], [3.043, 5.504, 21.459], [-1.118, 8.988, 21.468], [2.071, 8.359, 22.88], [-2.105, 6.147, 22.88], [-1.192, 3.873, 24.318], [-0.43, 7.963, 24.298], [3.715, 6.535, 24.276], [1.082, 2.253, 24.269], [1.1, 5.448, 24.222], [0.028, 10.639, 24.21]]}}], "notes_on_the_results": {"notes": ["in cell 1 the two interfaces together are rich in the semiconductor's anions, as the search could choose among a face's endings and add atoms; a real contact with fewer to draw on could have another barrier", "at electron barriers under 0.18 eV the Fermi level is inside r²SCAN's own conduction band, whose electrons may hold the barrier up", "a negative interface energy may mean that the two crystals gain by reacting, or may come from where a free chemical potential was put in its range. The barrier is that of the arrangements found, and another search could give a different one", "the search could add or remove atoms at the chemical potentials given, as if from a reservoir, and the interface energy includes what that gained; had the two crystals been their only source, with pure elements left over, the same cells would give 0.13 J/m², or less if those elements reacted in turn", "the calculated gap is 0.2 to 0.4 eV narrower than the measured one"]}, "run_times": ["structure search with the learned potential PET-MAD (108 atoms): 434 s on 16 vCPUs (Intel Xeon).", "r²SCAN relaxation in our DFT code (108 atoms): 191 s on 16 vCPUs (AMD EPYC).", "r²SCAN single point in our DFT code (108 atoms): 1,411 s on 16 vCPUs (Intel Xeon)."]}